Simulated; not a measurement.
{"formula": "YAuO", "space_group": "P4/nmm", "property": "relaxed structure and formation energy", "method": {"name": "r²SCAN", "program": "our DFT code", "known_error": "On oxides and halides in our tests, it missed measured formation enthalpies by 0.07 eV per atom and volumes by 1% on average. Its competing phases and elements may have used any of our builds. Put on one zero, their energies agreed within 0.13 meV per atom in nine of ten, but about one magnetic run in fifty ended in another state."}, "notes": ["A learned potential took the relaxation's first steps, and DFT finished it. No distortion of lower symmetry was looked for, except any that an order of spins or orbitals brings, so the crystal may be unstable against one.", "The values with spin–orbit coupling rest on a further run, with no atom moved. All the others leave it out. In our tests on six compounds, our DFT code and VASP differed by 0.01 eV per atom on average in the coupling's effect on the formation energy.", "The hull is built from a list of measured and predicted phases of these elements, in the same method. Most of those were relaxed by a learned potential and then loosely by DFT, which in a few left the potential's cell as it was.", "In our tests the cohesive energies of 22 transition metals missed by 0.4 eV per atom on average, and a compound carries its elements' errors in proportion.", "The formation energy is relative to hcp Y (ferromagnetic in r²SCAN, unlike the real metal; the moments lower that metal by about 40 meV per Y atom), fcc Au and O₂ molecules.", "Our list of phases has no other structure of this formula, so none was compared."], "caution": "Some of these results are doubtful; see the notes after them.", "structure": {"origin_choice": 2, "cell": {"a": 3.85, "c": 7.203}, "sites": [["Y", "2c", 0.25, 0.25, 0.1542], ["Au", "2c", 0.25, 0.25, 0.5792], ["O", "2a", 0.75, 0.25, 0]], "relaxed_in": "r²SCAN", "before_relaxation": {"source": "a calculated one from the Alexandria database", "space_group": "P4/nmm", "origin_choice": 2, "cell": {"a": 3.894, "c": 7.241}, "sites": [["Y", "2c", 0.25, 0.25, 0.1542], ["Au", "2c", 0.25, 0.25, 0.5774], ["O", "2a", 0.75, 0.25, 0]]}}, "values": {"formation_energy_eV_per_atom": -2.439, "energy_above_hull_meV_per_atom": 49, "cohesive_energy_eV_per_atom": 5.9, "band_gap_eV": 0.0, "states_at_fermi_level_per_eV_per_atom": 0.05, "unenhanced_sommerfeld_coefficient_mJ_per_K2_per_mol_of_atoms": 0.11, "density_g_per_cm3": 9.39, "volume_Å3_per_atom": 17.8, "magnetic_order": "none", "formation_energy_with_spin_orbit_eV_per_atom": -2.425, "band_gap_with_spin_orbit_eV": 0.0, "states_at_fermi_level_with_spin_orbit_per_eV_per_atom": 0.03, "dimensions_of_bonding": 3, "is_polar": false, "nearest_neighbours_Å": {"Y–O": 2.22, "Au–Au": 2.95}, "neighbours": {"Y": "4 O at 2.22 Å, 5 Au (1 at 3.06 and 4 at 3.33 Å) and 4 Y at 3.51 Å", "Au": "4 Au at 2.95 Å and 5 Y (1 at 3.06 and 4 at 3.33 Å)", "O": "4 Y at 2.22 Å [OY₄ tetrahedron, angles 104 to 120°]"}, "lowest_mixture_of_other_formulas": [{"formula": "Y2O3", "space_group": "Ia-3", "share_of_atoms": 0.556, "formation_energy_eV_per_atom": -3.871, "structure_is_from": "the Materials Project"}, {"formula": "YAu3", "space_group": "Pmmn", "share_of_atoms": 0.444, "formation_energy_eV_per_atom": -0.759, "structure_is_from": "the Materials Project"}], "energy_above_that_mixture_meV_per_atom": 49}, "notes_on_the_results": {"notes": ["The states at the Fermi level are averaged over about 0.1 eV. Its bands overlap so little that this average may be what gives it most of them, so they and the Sommerfeld coefficient are only rough.", "Through its 4 O, Y shares edges with 4 Y, and corners with 4 Y (Y–O–Y 120°). That count leaves out Au.", "No lower state came from starting with parallel spins.", "It has no gap, as the valence and conduction bands overlap, by at least 0.08 eV.", "With spin–orbit coupling it has no gap, as the valence and conduction bands overlap by at least 0.07 eV. Without it there is none, as they overlap by at least 0.08 eV. The two overlaps come from different k-points, so a change in them needn't all be the coupling's.", "Its bands, in r²SCAN, touch or overlap only slightly, and that functional can close a real gap."]}, "run_times": {"relaxation_and_ground_state": ["The learned potential PET-MAD, first guess at the structure, which DFT may not use (6 atoms): 17 s on 4 vCPUs (AMD EPYC).", "Our DFT code, r²SCAN single point, 5 runs (6 atoms): from 6 s (100 k-points, spin-polarised) to 13 s (810 k-points) on 4 vCPUs (AMD EPYC), summing to 43 s.", "Our DFT code, r²SCAN relaxation (6 atoms, 384 k-points, 7 steps): 17 s on 4 vCPUs (AMD EPYC).", "Our DFT code, r²SCAN single point with band energies, 3 runs (6 atoms, 392 k-points): from 7 s (bands at 14 k-points) to 14 s (bands at 205 k-points) on 4 vCPUs (AMD EPYC), summing to 28 s.", "Our DFT code, r²SCAN single point with band energies (6 atoms, 392 k-points, bands at 593 k-points): 9 s on 16 vCPUs (AMD EPYC).", "Our DFT code, r²SCAN single point with density of states (6 atoms, 216 k-points, 1,728-point k-mesh for the density of states): 12 s on 4 vCPUs (AMD EPYC).", "Our DFT code, r²SCAN+SOC single point with density of states (6 atoms, 216 k-points, 1,728-point k-mesh for the density of states): 12 s on 16 vCPUs (AMD EPYC).", "Our DFT code, r²SCAN+SOC single point with band energies (6 atoms, 216 k-points, bands at 14 k-points): 9 s on 4 vCPUs (AMD EPYC).", "Together these used 14 vCPU-minutes."]}}